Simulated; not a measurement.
{"material": "amorphous SiO₂/largely crystalline HfO₂ with an oxide layer of 75% Pm and 25% Lu", "family": "dipole layers between amorphous silica and largely crystalline hafnia", "design": {"dopant": "Pm", "codopant": "Lu", "share": 25}, "added_cations_1e14_per_cm2": {"Lu": 1.81, "Pm": 5.44}, "method": "Learned potentials made this structure. NEP89 quenched the two films, and PET-MAD relaxed them, and then, with every mass set to 25 u, melted the middle of the stack at 5000 K, held it at 3200 K for 4.5 ps, cooled it to 1400 K in 9 ps and then to 100 K, and relaxed it. r²SCAN in our DFT code at 500 eV (PAW, Γ point, dipole correction) then relaxed it for up to 12 steps, towards 0.12 eV/Å. Atoms tagged 0 stayed where the potentials put them, and those tagged 2 moved as one body. The undoped stacks' and crystalline oxides' values were calculated beforehand in our DFT code, with the same PAW files. A threshold shift is the vacuum step of a blank, which is the same stack with a layer of HfO₂, less this stack's. The learned potential is poor for open 4f shells, so it melted La in place of Pm, and only the DFT relaxation tells the two apart. There Pm is trivalent, with its 4f electrons held in the core, so their levels are left out of the gap.", "check_against_measurements": "This method missed its check: for six elements, differences between mean shifts were 0.32 V off, where 0.25 was allowed and predicting no change gives 0.44. That supports a large change's direction, and not its size. The other quantities are unchecked. No measured shift was compared for Lu. No measured shift was compared for Pm.", "limits": "There is no silicon channel, gate metal or fixed charge, and the layer was put at the interface by hand. The potentials have no explicit long-range electrostatics. PET-MAD's energies favour large dipoles more than r²SCAN's do, so it probably exaggerates differences between layers. The slab's free faces can set its gap. The melt's height is fixed by an assumed volume for each oxide, which the added thickness mostly repeats.", "note": "This is one small glass. Its step scatters from glass to glass by 0.6 to 1.2 V, depending on the layer, so only the mean of many is a prediction. A state's shares are as our DFT code divides it among the atoms, and another division would give other shares.", "caution": "Some of these results are doubtful; see the notes after them.", "zero_of_the_shifts": "The blank only adds HfO₂ to HfO₂, which should shift nothing, yet its vacuum step lies 0.26 ± 0.05 V from that of the stack with no layer, for an unknown cause. So the zero of these shifts is unsure by about that much, and those from the blank were mostly more negative than the measured ones.", "threshold_shift_of_all_cells_V": {"mean": -0.465, "standard_error": 0.071, "cells": 128, "mean_from_the_stack_with_no_layer": -0.201}, "r2SCAN": {"vacuum_step_hafnia_less_silica_eV": -1.675, "slab_gap_eV": 3.736, "highest_filled_state_shares": {"O": 0.95, "Si": 0.02, "Hf": 0.01, "Lu": 0.0, "Pm": 0.03}, "lowest_empty_state_shares": {"O": 0.39, "Si": 0.0, "Hf": 0.6, "Lu": 0.0, "Pm": 0.0}, "threshold_shift_V": 0.104, "largest_force_left_eV_per_angstrom": 0.095, "dopants": {"Lu": {"effective_coordination_number": 6.05, "oxygen_bond_angstrom": 2.252, "share_of_its_oxygens_on_Si": 0.46, "share_of_its_oxygens_on_Hf": 0.69}, "Pm": {"effective_coordination_number": 5.54, "oxygen_bond_angstrom": 2.372, "share_of_its_oxygens_on_Si": 0.55, "share_of_its_oxygens_on_Hf": 0.58}}, "Si_O_Si_bridges": 39, "oxygens_on_one_Si": 17, "O_O_bonds": 0}, "structure_from_the_learned_potentials": {"cell_angstrom": [10.5, 10.5, 29.0], "elements": "O Si Si O O Si Si O O Si O O O O O O Si Si O O O O O Si O O O O O Si O O Si Si Si O O O O O Si O Si O O Si O Si O O O O O O Si Si Si O Si O Si O O O O O Si Si Si O O O O O O O Hf O O Hf Hf O Hf O Hf O O Hf O O O Hf O O Hf O Hf O O Hf O O O O Hf O O O Hf Hf O O O Hf O Hf O Hf O O O Hf O Hf O Hf O O O Hf O O Hf O O Hf O Hf O O O Hf O O O Lu O O Pm O O O O Lu O O Pm O Pm Pm O Pm O Pm", "tags": "01110110100100100000110011110000010110001101001101000110001101001101100012212112121121211212222111121122221221122221211121122112121112212211212211111111111111111111", "positions_angstrom": [[3.617, 1.126, 7.174], [0.37, 0.573, 13.098], [4.291, 3.561, 16.462], [7.954, 0.942, 9.922], [2.63, 7.328, 5.348], [6.638, 7.226, 12.245], [1.384, 1.836, 10.652], [6.095, 4.151, 5.585], [5.365, 7.887, 13.066], [1.507, 3.139, 5.97], [9.418, 0.23, 5.802], [1.772, 7.898, 9.831], [2.141, 4.634, 5.732], [0.182, 6.115, 5.794], [6.14, 2.881, 9.924], [10.441, 2.784, 5.638], [6.279, 2.517, 5.775], [1.749, 6.162, 6.124], [7.219, 9.412, 6.653], [8.988, 1.961, 7.724], [2.236, 8.738, 12.428], [4.155, 4.778, 15.474], [2.459, 2.173, 5.074], [8.832, 9.543, 6.754], [7.649, 2.546, 12.015], [4.088, 8.416, 10.692], [6.098, 6.809, 10.741], [2.56, 6.282, 11.92], [9.32, 8.074, 6.358], [2.61, 7.685, 8.443], [4.846, 8.746, 6.114], [6.202, 2.205, 7.374], [6.778, 5.261, 6.575], [9.316, 8.637, 12.04], [9.443, 6.507, 6.73], [0.063, 1.35, 9.813], [5.763, 0.732, 11.391], [1.699, 2.822, 7.565], [9.465, 6.393, 8.361], [7.808, 2.2, 5.323], [5.024, 8.062, 14.699], [7.691, 8.51, 12.211], [3.26, 8.761, 5.891], [9.573, 8.143, 10.467], [5.09, 1.649, 5.058], [9.194, 1.832, 6.1], [2.696, 1.635, 9.659], [2.64, 7.724, 11.254], [9.324, 9.931, 8.253], [7.4, 6.034, 12.944], [3.969, 6.852, 8.757], [2.619, 8.9, 7.369], [6.53, 4.688, 8.075], [9.75, 10.18, 12.283], [6.879, 1.75, 10.867], [3.077, 2.262, 8.201], [6.088, 8.315, 7.021], [6.265, 6.781, 6.53], [9.855, 6.694, 9.878], [0.062, 2.116, 13.466], [3.602, 1.123, 5.544], [3.578, 1.411, 14.104], [8.343, 5.433, 6.23], [1.749, 6.509, 7.731], [10.039, 7.648, 13.08], [8.955, 1.099, 18.884], [5.746, 3.326, 8.452], [9.236, 0.924, 8.969], [5.1, 7.556, 9.728], [5.972, 8.356, 8.653], [3.092, 10.142, 5.041], [4.138, 3.494, 8.302], [2.929, 2.57, 16.322], [0.272, 7.876, 21.936], [0.321, 9.628, 23.89], [6.312, 6.072, 20.237], [1.687, 9.626, 22.416], [3.51, 7.49, 14.903], [1.56, 9.587, 20.32], [6.936, 2.619, 22.434], [0.399, 7.81, 19.848], [5.524, 0.874, 21.946], [7.922, 5.882, 18.637], [4.059, 2.553, 20.007], [9.528, 4.37, 23.526], [10.015, 5.484, 10.806], [8.38, 9.624, 23.956], [0.198, 4.557, 19.771], [9.702, 2.86, 16.374], [8.047, 4.369, 22.147], [1.318, 8.214, 18.094], [6.936, 6.12, 22.434], [3.122, 9.624, 23.95], [8.382, 6.123, 23.956], [1.687, 2.625, 22.413], [7.137, 7.845, 18.468], [5.563, 8.03, 19.798], [8.973, 4.075, 19.003], [2.728, 9.811, 16.49], [6.939, 9.621, 22.43], [3.942, 0.803, 18.139], [4.068, 7.776, 18.45], [5.566, 2.619, 23.906], [5.52, 4.369, 21.948], [1.686, 6.126, 22.416], [2.802, 7.876, 22.132], [9.483, 6.385, 19.845], [8.05, 7.871, 22.142], [9.526, 7.872, 23.526], [5.363, 4.11, 19.768], [4.268, 9.674, 20.097], [5.522, 7.865, 21.947], [8.38, 2.619, 23.959], [9.528, 0.873, 23.525], [5.566, 6.118, 23.906], [2.863, 9.569, 18.604], [0.27, 4.375, 21.934], [5.349, 0.875, 19.75], [9.549, 9.329, 19.791], [0.753, 10.27, 14.458], [0.323, 2.625, 23.891], [10.361, 4.622, 16.176], [6.613, 2.604, 20.189], [4.269, 4.373, 23.528], [5.565, 9.622, 23.897], [0.661, 9.414, 16.274], [1.53, 6.126, 20.299], [2.804, 0.874, 22.13], [9.199, 9.446, 16.81], [4.269, 7.872, 23.528], [6.533, 4.506, 18.16], [6.773, 9.676, 20.3], [0.089, 0.678, 19.831], [2.8, 4.378, 22.132], [0.322, 6.123, 23.892], [4.094, 0.742, 15.917], [0.275, 0.879, 21.934], [4.27, 0.872, 23.526], [6.198, 7.443, 15.566], [1.038, 2.635, 20.154], [8.053, 0.872, 22.139], [8.057, 9.728, 18.453], [3.123, 2.625, 23.942], [3.123, 6.126, 23.947], [1.623, 0.776, 11.943], [1.587, 7.091, 13.763], [6.52, 0.478, 18.078], [5.439, 2.414, 16.308], [2.247, 3.271, 13.595], [1.276, 0.597, 18.244], [9.004, 5.98, 16.982], [1.461, 5.036, 14.91], [1.158, 4.546, 17.965], [2.483, 2.526, 18.465], [0.664, 7.582, 15.646], [1.375, 3.265, 11.36], [2.913, 6.32, 16.862], [4.972, 9.724, 14.835], [8.422, 7.132, 14.968], [9.141, 4.055, 12.497], [4.016, 4.185, 18.014], [7.77, 2.556, 17.483], [9.273, 5.031, 14.555], [4.134, 10.319, 12.494]]}, "structure_after_r2SCAN": {"cell_angstrom": [10.5, 10.5, 29.0], "elements": "O Si Si O O Si Si O O Si O O O O O O Si Si O O O O O Si O O O O O Si O O Si Si Si O O O O O Si O Si O O Si O Si O O O O O O Si Si Si O Si O Si O O O O O Si Si Si O O O O O O O Hf O O Hf Hf O Hf O Hf O O Hf O O O Hf O O Hf O Hf O O Hf O O O O Hf O O O Hf Hf O O O Hf O Hf O Hf O O O Hf O Hf O Hf O O O Hf O O Hf O O Hf O Hf O O O Hf O O O Lu O O Pm O O O O Lu O O Pm O Pm Pm O Pm O Pm", "tags": "01110110100100100000110011110000010110001101001101000110001101001101100012212112121121211212222111121122221221122221211121122112121112212211212211111111111111111111", "positions_angstrom": [[3.617, 1.126, 7.174], [0.41, 0.398, 13.066], [4.205, 3.184, 16.336], [7.884, 0.891, 9.876], [2.63, 7.328, 5.348], [6.63, 7.08, 12.192], [1.375, 1.733, 10.658], [6.095, 4.151, 5.585], [5.296, 7.653, 12.98], [1.507, 3.139, 5.97], [9.418, 0.23, 5.802], [1.824, 8.017, 9.823], [2.141, 4.634, 5.732], [0.182, 6.115, 5.794], [6.114, 2.855, 9.924], [10.441, 2.784, 5.638], [6.279, 2.517, 5.775], [1.749, 6.162, 6.124], [7.219, 9.412, 6.653], [8.988, 1.961, 7.724], [2.335, 8.605, 12.504], [4.104, 4.312, 15.246], [2.459, 2.173, 5.074], [8.832, 9.543, 6.754], [7.705, 2.472, 11.967], [4.144, 8.374, 10.713], [6.143, 6.725, 10.658], [2.483, 6.204, 11.729], [9.32, 8.074, 6.358], [2.61, 7.685, 8.443], [4.846, 8.746, 6.114], [6.202, 2.205, 7.374], [6.778, 5.261, 6.575], [9.252, 8.57, 12.037], [9.443, 6.507, 6.73], [0.004, 1.35, 9.842], [5.722, 0.716, 11.418], [1.699, 2.822, 7.565], [9.465, 6.393, 8.361], [7.808, 2.2, 5.323], [5.015, 7.706, 14.632], [7.63, 8.42, 12.234], [3.26, 8.761, 5.891], [9.51, 8.044, 10.477], [5.09, 1.649, 5.058], [9.194, 1.832, 6.1], [2.668, 1.628, 9.647], [2.661, 7.699, 11.219], [9.324, 9.931, 8.253], [7.401, 5.904, 12.884], [3.969, 6.852, 8.757], [2.619, 8.9, 7.369], [6.53, 4.688, 8.075], [9.708, 10.11, 12.251], [6.846, 1.71, 10.863], [3.077, 2.262, 8.201], [6.088, 8.315, 7.021], [6.265, 6.781, 6.53], [9.713, 6.584, 9.903], [0.186, 1.939, 13.524], [3.602, 1.123, 5.544], [3.566, 1.068, 14.027], [8.343, 5.433, 6.23], [1.749, 6.509, 7.731], [10.01, 7.581, 13.047], [8.785, 0.659, 18.654], [5.746, 3.326, 8.452], [9.195, 0.911, 8.967], [5.119, 7.52, 9.71], [5.972, 8.356, 8.653], [3.092, 10.142, 5.041], [4.138, 3.494, 8.302], [2.831, 2.198, 16.173], [0.101, 7.436, 21.719], [0.15, 9.187, 23.674], [6.189, 5.628, 20.034], [1.516, 9.185, 22.199], [3.527, 7.07, 14.86], [1.407, 9.162, 20.105], [6.764, 2.178, 22.218], [0.246, 7.373, 19.631], [5.353, 0.433, 21.729], [7.764, 5.46, 18.362], [3.911, 2.159, 19.807], [9.356, 3.929, 23.31], [9.877, 5.343, 10.777], [8.208, 9.183, 23.74], [0.016, 4.126, 19.547], [9.298, 2.538, 16.103], [7.876, 3.928, 21.931], [1.218, 7.74, 17.916], [6.764, 5.679, 22.217], [2.951, 9.183, 23.734], [8.21, 5.682, 23.739], [1.515, 2.184, 22.197], [6.996, 7.413, 18.274], [5.427, 7.581, 19.582], [8.775, 3.645, 18.818], [2.655, 9.394, 16.339], [6.768, 9.18, 22.213], [3.757, 0.385, 18.019], [3.933, 7.303, 18.248], [5.394, 2.178, 23.69], [5.349, 3.928, 21.731], [1.514, 5.685, 22.199], [2.63, 7.435, 21.915], [9.334, 5.958, 19.558], [7.879, 7.43, 21.926], [9.354, 7.431, 23.309], [5.224, 3.695, 19.566], [4.137, 9.217, 19.908], [5.35, 7.424, 21.731], [8.209, 2.178, 23.743], [9.356, 0.432, 23.308], [5.395, 5.677, 23.69], [2.749, 9.078, 18.421], [0.099, 3.934, 21.718], [5.202, 0.437, 19.545], [9.397, 8.886, 19.528], [0.714, 10.034, 14.402], [0.152, 2.184, 23.675], [10.186, 4.199, 15.953], [6.464, 2.164, 19.957], [4.098, 3.932, 23.312], [5.394, 9.181, 23.68], [0.565, 9.094, 16.145], [1.359, 5.684, 20.1], [2.633, 0.433, 21.913], [9.06, 8.986, 16.569], [4.098, 7.431, 23.312], [6.372, 4.072, 17.938], [6.626, 9.251, 20.08], [-0.084, 0.232, 19.594], [2.629, 3.937, 21.916], [0.15, 5.682, 23.676], [4.016, 0.341, 15.835], [0.104, 0.438, 21.718], [4.099, 0.431, 23.31], [6.275, 7.15, 15.409], [0.863, 2.188, 19.931], [7.881, 0.431, 21.923], [7.904, 9.29, 18.189], [2.952, 2.184, 23.726], [2.952, 5.686, 23.731], [1.613, 0.595, 11.87], [1.545, 6.833, 13.632], [6.348, 0.039, 17.842], [5.343, 2.027, 16.291], [2.374, 3.003, 13.658], [1.071, 0.126, 17.983], [8.846, 5.556, 16.711], [1.483, 4.698, 14.899], [0.973, 4.097, 17.755], [2.334, 2.114, 18.29], [0.625, 7.261, 15.504], [1.312, 3.13, 11.452], [2.731, 5.863, 16.645], [4.93, 9.374, 14.774], [8.462, 6.811, 14.764], [9.427, 3.696, 12.324], [3.839, 3.867, 17.835], [7.571, 2.137, 17.399], [9.458, 4.83, 14.228], [4.289, 10.043, 12.524]]}, "notes_on_the_results": {"known_limit": "Where our DFT code holds a lanthanide's 4f shell in the core, it uses pslibrary's PAW files with an added f projector. That projector was set by agreement with VASP, so a repeat in VASP isn't wholly independent. "}, "run_times": ["melt and quench of 2 cells with the learned potential PET-MAD, 64 runs (164 atoms): 3,929 to 6,379 s each on 4 vCPUs (AMD EPYC).", "r²SCAN relaxation in our DFT code, 128 runs (164 atoms): 197 to 1,053 s each on 16 vCPUs (AMD EPYC, Intel Xeon).", "HSE06 single point in our DFT code, 4 runs (164 atoms): 778 to 956 s each on 16 vCPUs (AMD EPYC, Intel Xeon)."]}